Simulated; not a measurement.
{"formula": "Na2RuOsO6", "space_group": "P2_1/c", "property": "Mössbauer parameters", "of": {"nucleus": "99Ru"}, "method": {"name": "r²SCAN", "program": "dft", "known_error": "In our tests its isomer shifts missed 11 measured ones by 0.06 mm/s on average, of a range of 1.9."}, "notes": ["The parameters are for atoms at rest. Velocities are for the γ ray of 89.4 keV. The coupling is eQVzz, for the excited level's tabulated quadrupole moment Q of +231 mb (Stone, IAEA, INDC(NDS)-0833, 2021).", "The hyperfine field rests on the calculated magnetic order, leaves out its orbital and dipolar parts, which can be as large, and isn't given as a value. In our tests on two oxides, with parallel spins, it was 0.9 and 2.9 times the measured one.", "The isomer shift is against Ru metal, from the density at the nucleus by a straight line that is fitted to the measured shifts of 11 sites. Four of those are complex ions, which we calculated in salts of our own choice. We haven't compared this nucleus's calculated couplings with measured ones.", "Spin–orbit coupling is left out, which can move the gradients at and beside Os. In our tests it moved some heavy elements' by next to nothing, and Bi's in Bi₂Se₃ by over half.", "The gradients are those of the magnetic state, whose order, uneven filling of the orbitals or slight distortion can give a site a gradient or an asymmetry that the structure's symmetry forbids.", "The gradient at Ru depends on how its open d shell is filled, which spin–orbit coupling, left out here, can change. In our tests on four salts of Fe with nearly degenerate d orbitals, the splittings were mostly 1.6 to 3 times too large.", "Where the asymmetry is near 1, the signs and Vzz's axis say little.", "The remaining notes are on the crystal's structure and ground state.", "The magnetic orders were compared without spin–orbit coupling, which is strong on Ru and Os, and can change which is lowest.", "r²SCAN can choose the wrong magnetic order, or give one to a crystal that really has none."], "caution": "The crystal's structure or ground state is in some doubt; see the notes after the results.", "values": {"sites": {"Ru": {"isomer_shift_mm_per_s": -0.11, "quadrupole_coupling_mm_per_s": 0.06, "Vzz_1e21_V_per_m2": 0.71, "asymmetry": 0.82, "Vzz_axis": "at 42° to its shortest bond (to O)", "contact_hyperfine_field_T": null}}}, "structure": {"cell": {"a": 5.294, "b": 5.363, "c": 9.208, "beta": 125.05}, "sites": [["Na", "4e", 0.2401, 0.0411, 0.7499], ["Ru", "2a", 0, 0, 0], ["Os", "2d", 0.5, 0, 0.5], ["O", "4e", 0.1655, 0.2062, 0.4577], ["O", "4e", 0.2545, 0.709, 0.4581], ["O", "4e", 0.3347, 0.013, 0.2516]], "relaxed_in": "r²SCAN", "starting_structure": "a calculated one from the Open Quantum Materials Database"}, "ground_state": {"method": "r²SCAN", "program": "dft", "energy_above_hull_meV_per_atom": 7, "magnetic_order": "ferrimagnetic"}, "notes_on_the_results": {"notes": ["At Ru the calculation gives a contact hyperfine field of −39.6 T, counted as positive along the crystal's net spin moment.", "By Löwdin's projections, Ru's d orbitals hold 6.09 electrons, and dxy + dx²−y² − (dxz + dyz)/2 − dz² is +0.01, with z along the axis of Vzz. These counts move charge from anions to cations, so they compare only between sites with like neighbours, and to about 0.03 electron. A positive imbalance makes Vzz more positive, but uneven p orbitals, which aren't counted, often outweigh it.", "The remaining notes are on the crystal's structure and ground state.", "Without a U, the gap in r²SCAN of a compound with moments on an open d shell can be several times too narrow."]}, "run_times": {"this_property": ["r²SCAN single point with electric field gradients (20 atoms, 420 k-points, spin-polarised): 59 s on 16 vCPUs (Intel Xeon).", "r²SCAN single point (20 atoms, 420 k-points, spin-polarised): 51 s on 16 vCPUs (AMD EPYC).", "Together these used 29 vCPU-minutes."]}}